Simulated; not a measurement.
{"formula": "CaFeSbO5", "space_group": "C2/c", "property": "phonon spectrum", "method": {"name": "harmonic phonons by finite displacements in r²SCAN+U", "program": "Our DFT code for the forces and phonopy 4.13 for the interpolation, with our own scripts for the force constants and sums", "known_error": "In our tests of r²SCAN, 11 of 136 crystals with a measured structure had an imaginary mode, and in 7 crystals whose lowest mode was at 20i to 73i cm⁻¹, VASP's lay within 9 cm⁻¹ of it."}, "notes": ["The force constants are from frozen waves at 6 distinct wavevectors, on a superlattice that is at least 11 Å across.", "The LO–TO splitting is from Born charges and ε∞ found by perturbation theory in our DFT code with PBEsol+U, on the crystal as relaxed in PBEsol+U, with a U of 3.5 eV on Fe, so the longitudinal modes and the highest frequency are less sure than the rest.", "The zone's boundary is listed only where a wave doubles the cell.", "The dispersion's lines are in the reciprocal axes of the conventional cell, and run from Γ up to the wave that doubles the primitive cell. A point with * is interpolated, which is least sure for the lowest branches, and can make a real mode imaginary. At ζ = 0 the longitudinal modes have their shift for that direction. A mode with * that lies below the lowest calculated one may be the interpolation's own error.", "A negative frequency is an imaginary one.", "Wavevectors q are in the reciprocal axes of the conventional cell. After ≡ comes the shortest equivalent one.", "The values leave out spin–orbit coupling.", "The remaining notes are on the crystal's structure and ground state.", "In our tests on oxides, the gap in r²SCAN with a U missed measured ones by 0.5 eV on average, and was about as often too wide as too narrow.", "r²SCAN+U can choose the wrong magnetic order, or give one to a crystal that really has none."], "caution": "Some of these results are doubtful; see the notes after them.", "structure": {"cell": {"a": 6.744, "b": 9.213, "c": 7.348, "beta": 113.82}, "sites": [["Ca", "4e", 0, 0.3315, 0.25], ["Fe", "4e", 0, 0.6838, 0.25], ["Sb", "4a", 0, 0, 0], ["O", "4e", 0, 0.078, 0.25], ["O", "8f", 0.106, 0.1984, 0.6019], ["O", "8f", 0.1929, 0.4495, 0.9229]], "relaxed_in": "r²SCAN+U (U = 2.5 eV on Fe)", "starting_structure": "a calculated one from the Alexandria database"}, "values": {"has_imaginary_modes": true, "most_imaginary_frequency_cm-1": -38, "most_imaginary_at": "q = (1, 0, 0) ≡ (0, 1, 0)", "highest_frequency_cm-1": 820, "optical_frequencies_at_gamma_cm-1": [48, 83, 109, 119, 128, 134, 136, 184, 194, 210, 222, 224, 225, 227, 237, 247, 267, 271, 280, 286, 295, 308, 309, 350, 383, 414, 418, 421, 437, 440, 454, 459, 475, 477, 496, 609, 633, 637, 640, 669, 694, 750, 787, 787, 817], "frequencies_at_zone_boundary_cm-1": {"q = (1, 0, 0) ≡ (0, 1, 0)": [-38, 66, 76, 104, 129, 141, 149, 157, 169, 178, 192, 199, 205, 208, 214, 223, 229, 237, 248, 251, 253, 265, 292, 304, 320, 324, 342, 374, 379, 417, 422, 427, 446, 459, 481, 489, 496, 540, 614, 640, 642, 690, 702, 749, 752, 781, 796, 808], "q = (1/2, 1/2, 0)": [50, 73, 80, 94, 109, 130, 132, 153, 155, 176, 184, 189, 191, 200, 206, 220, 221, 233, 250, 254, 280, 283, 290, 296, 305, 339, 357, 364, 382, 402, 435, 442, 443, 454, 466, 482, 498, 539, 613, 636, 641, 677, 706, 742, 744, 782, 795, 820], "q = (0, 0, 1/2)": [62, 62, 73, 73, 110, 110, 136, 136, 153, 153, 180, 180, 201, 201, 222, 222, 230, 230, 256, 256, 282, 282, 290, 290, 351, 351, 365, 365, 417, 417, 434, 434, 443, 443, 460, 460, 491, 491, 626, 626, 653, 653, 697, 697, 786, 786, 816, 816], "q = (1/2, 1/2, 1/2)": [66, 77, 82, 92, 114, 122, 139, 152, 153, 175, 178, 181, 191, 210, 213, 232, 235, 237, 244, 247, 269, 279, 302, 313, 315, 331, 344, 344, 383, 403, 438, 440, 451, 456, 461, 482, 501, 523, 627, 643, 670, 673, 676, 702, 767, 779, 807, 820], "q = (1, 0, 1/2) ≡ (0, 1, 1/2)": [73, 73, 118, 118, 128, 128, 158, 158, 172, 172, 181, 181, 193, 193, 214, 214, 233, 233, 246, 246, 281, 281, 296, 296, 332, 332, 354, 354, 406, 406, 418, 418, 446, 446, 470, 470, 520, 520, 648, 648, 658, 658, 708, 708, 767, 767, 812, 812]}, "dispersion_cm-1": {"(ζ, 0, 0)": {"ζ = 0": [0, 0, 0, 48, 83, 109, 119, 128, 134, 137, 188, 194, 210, 222, 224, 227, 234, 237, 247, 269, 271, 281, 286, 295, 309, 350, 364, 383, 415, 418, 421, 437, 440, 454, 475, 477, 493, 496, 609, 637, 640, 647, 669, 739, 787, 787, 788, 817], "ζ = 1/2*": [51, 58, 91, 100, 110, 130, 145, 149, 161, 168, 182, 187, 196, 200, 209, 213, 223, 233, 238, 257, 275, 288, 292, 299, 305, 349, 355, 367, 375, 402, 427, 435, 454, 458, 462, 475, 519, 523, 613, 645, 660, 661, 693, 740, 755, 781, 793, 818], "ζ = 1": [-38, 66, 76, 104, 129, 141, 149, 157, 169, 178, 192, 199, 205, 208, 214, 223, 229, 237, 248, 251, 253, 265, 292, 304, 320, 324, 342, 374, 379, 417, 422, 427, 446, 459, 481, 489, 496, 540, 614, 640, 642, 690, 702, 749, 752, 781, 796, 808]}, "(0, ζ, 0)": {"ζ = 0": [0, 0, 0, 48, 83, 109, 119, 128, 134, 137, 184, 194, 210, 222, 224, 225, 234, 243, 247, 267, 275, 280, 295, 308, 309, 309, 350, 397, 414, 418, 421, 440, 443, 456, 459, 477, 496, 528, 609, 633, 637, 640, 694, 750, 766, 787, 789, 817], "ζ = 1/2*": [-41, 48, 65, 89, 125, 125, 135, 151, 158, 160, 171, 189, 196, 205, 212, 214, 233, 239, 262, 269, 269, 272, 295, 301, 317, 317, 348, 379, 395, 417, 429, 430, 442, 459, 466, 488, 501, 530, 613, 633, 642, 669, 693, 749, 762, 783, 794, 813], "ζ = 7/12*": [-43, 54, 67, 92, 126, 138, 140, 156, 164, 166, 167, 188, 192, 205, 213, 213, 234, 237, 260, 264, 266, 272, 295, 301, 319, 319, 347, 377, 391, 419, 427, 429, 441, 461, 468, 489, 501, 532, 613, 634, 642, 676, 692, 749, 761, 782, 795, 812], "ζ = 1": [-38, 66, 76, 104, 129, 141, 149, 157, 169, 178, 192, 199, 205, 208, 214, 223, 229, 237, 248, 251, 253, 265, 292, 304, 320, 324, 342, 374, 379, 417, 422, 427, 446, 459, 481, 489, 496, 540, 614, 640, 642, 690, 702, 749, 752, 781, 796, 808]}, "(0, 0, ζ)": {"ζ = 0": [0, 0, 0, 48, 106, 109, 120, 128, 134, 137, 190, 194, 211, 222, 224, 227, 227, 237, 247, 271, 279, 286, 288, 295, 309, 350, 376, 383, 418, 420, 421, 437, 440, 454, 460, 475, 477, 496, 609, 637, 640, 642, 669, 749, 787, 787, 789, 817], "ζ = 1/4*": [25, 47, 64, 78, 98, 107, 114, 138, 143, 146, 183, 184, 210, 215, 222, 229, 232, 234, 246, 264, 277, 284, 285, 297, 327, 350, 373, 377, 414, 419, 432, 435, 438, 451, 460, 465, 485, 495, 615, 635, 647, 647, 671, 733, 782, 787, 804, 818], "ζ = 1/2": [62, 62, 73, 73, 110, 110, 136, 136, 153, 153, 180, 180, 201, 201, 222, 222, 230, 230, 256, 256, 282, 282, 290, 290, 351, 351, 365, 365, 417, 417, 434, 434, 443, 443, 460, 460, 491, 491, 626, 626, 653, 653, 697, 697, 786, 786, 816, 816]}}, "density_of_states": {"bin_width_cm-1": 50, "percent_of_modes": [1, 7, 8, 11, 12, 10, 7, 5, 8, 8, 3, 0, 6, 4, 3, 5, 3], "percent_imaginary": 0.2}, "mean_frequency_cm-1": null, "zero_point_energy_meV_per_atom": null, "vibrational_entropy_J_per_K_mol_atoms": null, "isochoric_heat_capacity_J_per_K_mol_atoms": null}, "ground_state": {"method": "r²SCAN+U", "program": "our DFT code", "energy_above_hull_meV_per_atom": 42, "magnetic_order": "antiferromagnetic"}, "notes_on_the_results": {"notes": ["There are imaginary modes at 1 of the 6 wavevectors that were calculated. The lowest calculated mode is 38i cm⁻¹ at the zone-boundary point q = (1, 0, 0) ≡ (0, 1, 0). It has 66% of its kinetic energy on Ca, 23% on O and 10% on Fe, and moves the atoms mostly along c. Ca moves furthest. So the crystal would distort at 0 K, unless zero-point motion prevents it. Heat can make such a structure stable, which harmonic phonons can't show.", "The optical frequencies at Γ are without the shift of the longitudinal modes, which takes none above the highest.", "The sums over the modes don't count as values, since they need every mode to be real. With every imaginary mode, which is 0.2% of all, taken as a real one of the same size, the sums over the zone give a mean frequency of 365 cm⁻¹, a zero-point energy of 67.9 meV per atom, and at 298 K an entropy of 19.7 and a heat capacity of 18.9 J/(K·mol of atoms). The lowest gap in the spectrum runs from 540 to 609 cm⁻¹.", "The forces are those of its calculated antiferromagnetic order at 0 K."]}, "run_times": {"this_property": ["Our DFT code, r²SCAN+U single point, 122 runs (spin-polarised): from 21 s (32 atoms, 48 k-points) to 52 s (64 atoms, 24 k-points) on 16 vCPUs, summing to 76 min.", "Our DFT code, PBEsol+U single point (32 atoms, 24 k-points, spin-polarised): 22 s on 4 vCPUs (Intel Xeon 6975P-C).", "Our DFT code, PBEsol+U single point (32 atoms, 96 k-points, spin-polarised): 18 s on 16 vCPUs (AMD EPYC).", "Our DFT code, PBEsol+U relaxation (32 atoms, 24 k-points, spin-polarised, 5 steps): 24 s on 4 vCPUs (Intel Xeon 6975P-C).", "Our DFT code, PBEsol+U single point with band energies (32 atoms, 96 k-points, bands at 70 k-points, spin-polarised): 49 s on 16 vCPUs (Intel Xeon).", "Our DFT code, PBEsol+U single point with band energies (32 atoms, 96 k-points, bands at 5 k-points, spin-polarised): 53 s on 4 vCPUs (Intel Xeon Platinum 8488C).", "Our DFT code, PBEsol+U DFPT permittivity and Born charges with their ground state (32 atoms, 40 k-points, further k-points of its own for the field's response, spin-polarised): 79 s on 16 vCPUs (AMD EPYC).", "phonopy, phonon spectrum and thermal properties from given force constants (16 atoms): 6 s on 4 vCPUs (AMD EPYC).", "phonopy, phonon density of states from given force constants (16 atoms): 4 s on 4 vCPUs (AMD EPYC).", "phonopy, phonon dispersion from given force constants (16 atoms): 2 s on 4 vCPUs (AMD EPYC).", "Together these used 21 vCPU-hours."]}}